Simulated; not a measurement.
{"formula": "Hf2Pt2GaSb", "space_group": "I-42d", "property": "orbital make-up of the electronic states", "method": {"name": "r²SCAN, with Löwdin's projections of the states", "program": "our DFT code", "known_error": "In our tests on 61 crystals, our DFT code and VASP agreed within 0.05 eV on a centre and 1 point on a share nine times in ten, but another choice of orbitals often changes a share by 10 to 60% of itself, and typically moves a centre by 0.1 eV, or by 0.3 for an early metal's d and 0.7 for a metal's p."}, "notes": ["Our DFT code projects the states on free atoms' orbitals, made orthogonal by Löwdin's method, and our own script averages over energy, so counts and shares are approximate.", "A shell's centre is the mean energy of the middle 80% of its filled states, over all its element's atoms, and its marks are the means around their 10% and 90% points. Its count includes its share of the bonds, so a formally empty shell has one too.", "Energies are from the valence-band top, and states are counted down to −12 eV, or −17 for Hf 5d, Ga 4s, Ga 4p, Sb 5s and Sb 5p. A shell may have gaps between its marks, so its centre is a mean and needn't be a level. Weight in a distant band can pull a mark far out, and the centre too.", "The shares of the highest filled and the lowest empty state are means over any states that are degenerate with them. Those within 0.3 eV can differ, since a flatter band nearby can outweigh that state.", "The rest of the states lies in shells that aren't named, such as most elements' outer s, or in no orbital, as between the atoms. Most metals' empty p shells aren't projected on, so their neighbours' counts and shares take in part of that weight.", "These states are calculated without spin–orbit coupling, which would split Hf 5d, Pt 5d and Sb 5p.", "The remaining notes are on the crystal's structure and ground state.", "In an intermetallic compound, boride, carbide or silicide of a transition metal, the gap in r²SCAN can be too wide as well as too narrow.", "With spin–orbit coupling a gap in r²SCAN is usually too narrow, so it needn't be nearer the real one than the gap without."], "values": {"filled_shells": {"Hf 5d": {"electrons_per_atom": 2.9, "centre_eV": -2.6, "lower_mark_eV": -6.3, "upper_mark_eV": -0.4}, "Pt 5d": {"electrons_per_atom": 8.8, "centre_eV": -4.16, "lower_mark_eV": -5.5, "upper_mark_eV": -2.7}, "Ga 4s": {"electrons_per_atom": 1.2, "centre_eV": -6.46, "lower_mark_eV": -8.0, "upper_mark_eV": -2.4}, "Ga 4p": {"electrons_per_atom": 2.5, "centre_eV": -2.42, "lower_mark_eV": -5.6, "upper_mark_eV": -0.4}, "Sb 5s": {"electrons_per_atom": 1.5, "centre_eV": -10.28, "lower_mark_eV": -11.3, "upper_mark_eV": -4.1}, "Sb 5p": {"electrons_per_atom": 3.6, "centre_eV": -3.83, "lower_mark_eV": -6.2, "upper_mark_eV": -1.0}}, "shares_within_0.3_eV_of_the_valence_band_top_percent": {"Hf 5d": 70, "Ga 4p": 16, "Pt 5d": 4, "Sb 5p": 3, "the rest": 7}, "shares_within_0.3_eV_of_the_conduction_band_bottom_percent": {"Hf 5d": 50, "Pt 5d": 24, "Ga 4p": 13, "Sb 5p": 8, "the rest": 4}, "shares_of_the_highest_filled_state_percent": {"Hf 5d": 85, "Ga 4p": 5, "Sb 5p": 1, "Pt 5d": 1, "the rest": 7}, "shares_of_the_lowest_empty_state_percent": {"Hf 5d": 47, "Pt 5d": 27, "Ga 4p": 14, "Sb 5p": 8, "the rest": 4}}, "structure": {"cell": {"a": 6.26, "c": 12.493}, "sites": [["Hf", "8c", 0, 0, 0.2443], ["Pt", "8d", 0.245, 0.25, 0.125], ["Ga", "4a", 0, 0, 0], ["Sb", "4b", 0, 0, 0.5]], "relaxed_in": "r²SCAN", "starting_structure": "a calculated one from the Open Quantum Materials Database"}, "ground_state": {"method": "r²SCAN", "program": "our DFT code", "energy_above_hull_meV_per_atom": 0, "magnetic_order": "none"}, "run_times": {"this_property": ["Our DFT code, r²SCAN single point with density of states (12 atoms, 5×5×5 k-mesh, 10×10×10 k-mesh for the density of states): 49 s on 16 vCPUs (AMD EPYC)."]}}